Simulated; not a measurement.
{"title": "A matched pair for the selective deposition of Ru: Ru(EtCp)₂, with SiMe₃(NMe₂) as the inhibitor, on Ru(0001) and on SnO₂", "precursor": "Ru(EtCp)₂ [bis(ethylcyclopentadienyl)ruthenium]", "inhibitor": "SiMe₃(NMe₂) [(dimethylamino)trimethylsilane]", "co-reactant": "H₂ [hydrogen]", "series": ["Selective deposition: Ru(EtCp)₂ [bis(ethylcyclopentadienyl)ruthenium], after SiMe₃(NMe₂) [(dimethylamino)trimethylsilane], on two surfaces. The first is bare Ru(0001), and the second is each member in turn"], "method": "Plane-wave PAW DFT, on periodic slabs. Learned potentials quenched any glass and proposed the poses and paths, and r²SCAN+rVV10 refined the lowest, so it gives the structures, bond lengths and charges. The other functionals' energies are single points on those structures, with hybrids only where the slab has a gap. A lower pose or path may exist, and only a few sorts of first reaction were searched. On a layer those were up to three sorts at what is left of the surface, and one attack on the inhibitor.", "known_errors": "Such calculations failed our test of whether they predict a measured selectivity. A kinetic rule, which we fixed beforehand, turned their energies into a call of growth on one surface, on the other, or with no selectivity. It was right for 22 of 50 published cases (44%), where always saying “no selectivity” is right for 25. Of the 25 selective cases it got 6 and had 3 backwards, and it called 9 of the other 25 selective. Where all the functionals agreed it was right for 19 of 38. On 24 further cases it got 11, as does that same guess. This tests the slabs, the energies and that rule together, and says nothing of any one energy's accuracy. The simpler comparisons of rates that are given here weren't tested themselves, and neither they nor the methods' agreement should be read as a forecast of whether or where a film grows. Each surface is one small, ideal patch, which is taken to stay as it is. A rate is that of the most reactive site that was found, however scarce, so a face with few such sites can seem as reactive as one with many. Steps, grain boundaries, dirt, later reactions, the precursor's decomposition in the gas and the growth of nuclei are left out, so a ratio of first steps' rates isn't a film's selectivity. This method's transition states missed our check against measurements: r²SCAN+rVV10 put 18 of 19, mostly of small molecules on silicon and metals, lower against the gas than experiments do, and was off by 0.38 eV on average (76% of their mean size, or 3.7 decades in a rate at 250 °C), and rev-vdW-DF2 by 0.30 eV (59%). A second check judged r²SCAN+rVV10's mean errors by pass marks that we fixed beforehand. Its measurements are mostly of small molecules, and its desorptions mostly of weakly bound ones, near 200 K. The 55 free-energy barriers to desorption from metals were 22% off, mostly too high, which passes, but is no better than guessing one value for all (rev-vdW-DF2 was 30% off, mostly too low, and misses). Without Au and Ag r²SCAN+rVV10's error is 32%, which would miss. The 31 on bare oxides and graphite were 18% off, which passes (rev-vdW-DF2 was 29% off, and misses). The 20 prefactors of desorption were 1.5 decades off, mostly too high, which only just passes, but is no better than guessing one value for all. The 16 free-energy barriers to a first reaction on metals were 26% off, mostly too low, which misses (rev-vdW-DF2 was 26% off, mostly too low, and misses). The 14 free-energy barriers to a layer's decomposition on metals were 51% off, mostly too high, which misses, and is no better than guessing one value for all (rev-vdW-DF2 was 50% off, and misses). The worst was four times too high, in a perfect layer that left its fragments no free site, and 3 more layers gave no value. The 10 chances that a precursor reacts at a collision were 4.2 decades off, too high in 8, which misses, and is no better than guessing one value for all (rev-vdW-DF2 was 4.0 decades off, too high in 8, and misses). About half of those references are our estimates from the dose that saturates a face, whereas the calculation is for its best site. The 12 chances that H₂ or CH₄ reacts at a collision with a metal were 1.6 decades off, too high in 12, which passes (rev-vdW-DF2 was 1.0 decades off, too high in 10, and passes). The 43 full layers' densities were 27% off, which misses. On metals the outcome was right for 42 of 43 molecules that react on heating, and 18 of 27 that leave whole, which misses. Another 5 of its slowest cases hadn't ended. No rate was checked for a precursor of Mo, Ru or Hf, on a native oxide, or for any precursor on a layer.", "definitions": "Energies are electronic ones, in eV, with no zero-point term. A binding energy, a top and a reaction energy count from the surface and the molecule apart, and are negative where they lie lower. A reaction's top is its highest saddle, or what stands in for one, and its products may lie higher still. Its barrier is that top above the whole molecule's bound state, as it's given. No barrier was searched between that state and the gas or a path's start, so the desorption barrier is taken as the binding's size. A reaction's values are those of the site where its path was followed, and its product may lie lower at another. A table of the fastest reaction's rates takes each method's own fastest at each temperature. But on a layer each reaction's way in from the gas was followed too, and gives the top where it's the harder step. A layer's loss counts from the intact layer, with any co-reactant apart. It's that of one of the better-held molecules, so a weaker one may go sooner, and the last ones later. A method that has no value for it is given r²SCAN+rVV10's in the fates. Those and the uptakes are a freshly dosed layer's, before any co-reactant. A star marks what is bound to the surface, and ·H a molecule or ligand that has taken up a hydrogen.", "rates": {"about": "Rates are by transition-state theory, from each named method's energies on r²SCAN+rVV10's structures, with a value for each temperature. The spread is the range of the methods' logarithms. rev-vdW-DF2 and optB88-vdW are close kin, so their agreement shows little. Gases are ideal, with their translation, rigid rotation, symmetry number and spin. Calculated vibrations are r²SCAN+rVV10's harmonic ones, of the whole molecule and of the surface's light atoms that it engages. A small imaginary one counts as real, and any under 50 cm⁻¹ is raised to that. Estimated vibrations come from a rule of ours, which turns a gas's rigid motions into soft vibrations and is fitted to calculated ones, so their prefactors are only typical ones. On 919 calculated states, most of them outside that fit, it misses the free energy's thermal part by 12% on average (about 13-fold in a rate at 280 °C), and by far more with bulky ligands, so it's shifted to match a like calculated state where there is one. For a bulky precursor that is bonded or reacting on an insulator's layer, that shift instead comes from fits of ours to how tightly its structure is held, made on about 4,000 calculated states. With each face left out in turn, they miss those states' thermal part by 5% on average (about threefold in a rate at 250 °C). They're less sure in the most crowded states, and at a top that is no saddle. On a conductor's layer the same fits are used, and are less sure, since they were made on insulators. They're corrected there by half of their mean miss on the clean face, for that precursor or else for others. Every site is taken to cover 0.2 nm², to match the calculated one, to ignore its neighbours and to trap each molecule that strikes it while it's empty. Desorption follows from that by detailed balance. “At once” marks a constant over kT/h, about 10¹³ s⁻¹, where this theory fails and no spread is given. A reaction's rate is how fast an unreacted site is converted for good, if that were its only reaction. A product can fall back until its by-product leaves, or until a further step uses it up, which is assumed to take a second. Only the time that a site spends unreacted is counted, so a rate can exceed that step's. A reaction with no barrier, whose product lies below the bound molecule, is taken straight from the gas, with no wait as that molecule, so its rate is an upper limit. A layer's group that leaves as a molecule counts as lost only once it's in the gas. An H atom that splits off an arriving molecule on a metal is assumed not to return. The rate includes the wait for a molecule, so it can't exceed the collisions, and methods that all reach that limit may still differ on the barrier. Tunnelling, other conformers and a weakly bound molecule's free gliding are left out, so the spread isn't the whole error. These are single steps on an ideal face, and not rates of growth.", "celsius": [150, 250, 350], "pressures_Pa": {"precursor": 10, "inhibitor": 100, "co-reactant": 100}}, "surfaces": {"Ru(0001)": {"is": "bare Ru(0001)", "work_function_eV": {"r²SCAN+rVV10": 5.15}}, "SnO₂": {"is": "hydroxylated rutile SnO₂(110), with 4.7 terminal OH and 4.7 bridging OH per nm²", "note": "Binding on this face changes with the number of layers. On the bare slab, split water is bound about 0.1 eV (6%) more weakly than with five or six.", "slab's_band_edges_from_the_vacuum_eV": {"r²SCAN+rVV10": {"highest_filled": -7.49, "lowest_empty": -5.2}, "HSE06-D3(BJ)": {"highest_filled": -8.39, "lowest_empty": -5.0}}}}, "precursor_on_the_clean_surfaces": {"Ru(0001)": {"cell": "1.01 nm², 64 atoms before the gas, 3×3 k-points and 510 eV", "doubts": ["Some of these results are doubtful; see the notes after them."], "whole_molecule": {"held_by": "3 bonds between its Ru and the face's Ru and 5 bonds between its C and the face's Ru", "shortest_distances_Å": {"its Ru to the face's Ru": 2.56, "its C to the face's Ru": 2.14}, "its_most_stretched_bond": "Ru–C, by 114%", "bader_charge_of_the_bound_molecule_e": -0.38, "binding_energy_eV": {"r²SCAN+rVV10": -3.15, "rev-vdW-DF2": -2.7, "optB88-vdW": -2.62, "spread": "0.53 eV (17%)"}, "vibrations": "calculated", "desorption": {"log10_prefactor_per_second_at_250_C": 18.1, "log10_rate_constant_per_second": {"r²SCAN+rVV10": [-13.0, -8.0], "rev-vdW-DF2": [-8.6, -4.3], "optB88-vdW": [-14.0, -7.9, -3.7]}}}, "fastest_reaction_by_r²SCAN+rVV10_at_250_C": {"equation": "Ru(EtCp)₂ → C₁₄H₁₇Ru* + H*, by C–H scission", "doubts": ["Its top is the highest structure on the lowest way through all that DFT's search calculated, and may be no true saddle.", "Some of these results are doubtful; see the notes after them."], "sort": "scission of one of its C–H bonds", "bader_charge_of_the_gas's_atoms_at_its_end_e": -0.59, "reaction_energy_eV": {"r²SCAN+rVV10": -3.94, "rev-vdW-DF2": -3.44, "optB88-vdW": -3.31, "spread": "0.63 eV (16%)"}, "vibrations": "calculated", "log10_prefactor_per_second_at_250_C": 13.0, "notes_on_the_results": {"doubts": ["An approximate top stands in for its transition state, so its rate is rough.", "On its path the molecule comes near its periodic image, so the values include that contact."]}}, "other_reactions": [{"equation": "Ru(EtCp)₂ → Ru(EtCp)* + EtCp*", "no_result": "DFT followed it, but its top, its product or its rate was unsound, so its values are left out. As calculated it wasn't clearly faster than those that are given, though it might be."}], "notes_on_the_results": {"doubts": ["The bound molecule comes within 2.3 Å of its periodic image, so its energy includes that contact.", "The bound molecule has a bond far longer than in the gas (Ru–C, by 114%), so it's only loosely called whole. Its binding, and the barriers that count from it, are those of a molecule that has already opened or partly come apart."]}}, "SnO₂": {"cell": "1.29 nm², 180 atoms before the gas, 1×1 k-points and 540 eV", "doubts": ["Some of these results are doubtful; see the notes after them."], "whole_molecule": {"held_by": "no bond or hydrogen bond, going by distances", "shortest_distances_Å": {"its H to the face's O": 2.5}, "bader_charge_of_the_bound_molecule_e": 0.15, "binding_energy_eV": {"r²SCAN+rVV10": -0.9, "rev-vdW-DF2": -0.84, "optB88-vdW": -1.18, "HSE06-D3(BJ)": -0.91, "spread": "0.34 eV (38%)"}, "vibrations": "calculated", "desorption": {"log10_prefactor_per_second_at_250_C": 17.4, "log10_rate_constant_per_second": {"r²SCAN+rVV10": [7.9, 9.7, 10.9], "rev-vdW-DF2": [8.6, 10.3, 11.4], "optB88-vdW": [4.6, 7.1, 8.7], "HSE06-D3(BJ)": [7.8, 9.6, 10.8], "spread": [4.0, 3.2, 2.7]}}}, "fastest_reaction_by_r²SCAN+rVV10_at_250_C": {"equation": "O–H* + Ru(EtCp)₂ → O–Ru(EtCp)* + EtCpH", "sort": "exchange of its EtCp with the face's O–H", "lengths_at_its_top_Å": {"O–H, parting": 1.16, "H–C, forming": 1.46, "Ru–O, forming": 2.18}, "vibrations": "calculated", "log10_prefactor_per_second_at_250_C": 13.5}, "notes_on_the_results": {"doubts": ["In r²SCAN+rVV10 the bound molecule closes the slab's gap, so part of an electron has probably moved between them, and the binding may depend more than usual on the cell and the functional."]}}}, "inhibitor_on_the_clean_surfaces": {"Ru(0001)": {"cell": "1.01 nm², 64 atoms before the gas, 3×3 k-points and 510 eV", "whole_molecule": {"held_by": "1 bond between its N and the face's Ru", "shortest_distances_Å": {"its N to the face's Ru": 2.35}, "its_most_stretched_bond": "Si–N, by 5%", "bader_charge_of_the_bound_molecule_e": 0.03, "binding_energy_eV": {"r²SCAN+rVV10": -1.45, "rev-vdW-DF2": -1.1, "optB88-vdW": -1.15, "spread": "0.35 eV (24%)"}, "vibrations": "calculated", "desorption": {"log10_prefactor_per_second_at_250_C": 18.7, "log10_rate_constant_per_second": {"r²SCAN+rVV10": [1.7, 5.0, 7.2], "rev-vdW-DF2": [5.9, 8.4, 10.0], "optB88-vdW": [5.3, 7.9, 9.6], "spread": [4.2, 3.4, 2.8]}}}, "fastest_reaction_by_r²SCAN+rVV10_at_250_C": {"equation": "SiMe₃(NMe₂) → C₅H₁₄NSi* + H*, by C–H scission", "doubts": ["Some of these results are doubtful; see the notes after them."], "sort": "scission of one of its C–H bonds", "lengths_at_its_top_Å": {"C–H, parting": 1.45}, "bader_charge_of_the_gas's_atoms_at_its_end_e": -0.6, "reaction_energy_eV": {"r²SCAN+rVV10": -2.25, "rev-vdW-DF2": -1.81, "optB88-vdW": -1.68, "spread": "0.57 eV (25%)"}, "vibrations": "calculated", "log10_prefactor_per_second_at_250_C": 12.0, "notes_on_the_results": {"doubts": ["Its reaction energy is that of a lower form of the product, to which no way was calculated."]}}, "other_reactions": [{"equation": "SiMe₃(NMe₂) → SiMe₃* + NMe₂*", "doubts": ["Some of these results are doubtful; see the notes after them."], "r²SCAN+rVV10": {"reaction_energy_eV": -2.14}, "notes_on_the_results": {"doubts": ["No path was found.", "On its path the molecule comes near its periodic image, so the values include that contact.", "Its reaction energy is that of a lower form of the product, to which no way was calculated."]}}]}, "SnO₂": {"cell": "1.29 nm², 180 atoms before the gas, 1×1 k-points and 540 eV", "whole_molecule": {"held_by": "1 hydrogen bond between its N and the face's H", "shortest_distances_Å": {"its N to the face's H": 1.76}, "bader_charge_of_the_bound_molecule_e": 0.07, "binding_energy_eV": {"r²SCAN+rVV10": -0.79, "rev-vdW-DF2": -0.72, "optB88-vdW": -0.92, "HSE06-D3(BJ)": -0.82, "spread": "0.20 eV (25%)"}, "vibrations": "calculated", "desorption": {"log10_prefactor_per_second_at_250_C": 17.7, "log10_rate_constant_per_second": {"r²SCAN+rVV10": [9.5, 11.1], "rev-vdW-DF2": [10.4, 11.8, 12.7], "optB88-vdW": [8.0, 9.8, 11.1], "HSE06-D3(BJ)": [9.1, 10.8, 11.9]}}}, "fastest_reaction_by_r²SCAN+rVV10_at_250_C": {"equation": "O–H* + SiMe₃(NMe₂) → O–SiMe₃* + HNMe₂", "doubts": ["Some of these results are doubtful; see the notes after them."], "sort": "exchange of its NMe₂ with the face's O–H", "lengths_at_its_top_Å": {"O–H, parting": 1.86, "H–N, forming": 1.02, "Si–O, forming": 1.82}, "reaction_energy_with_the_by_product_in_the_gas_eV": {"r²SCAN+rVV10": -0.8, "rev-vdW-DF2": -0.69, "optB88-vdW": -0.83, "HSE06-D3(BJ)": -0.89, "spread": "0.20 eV (25%)"}, "desorption_barrier_of_the_by_product_eV": {"r²SCAN+rVV10": 0.41, "rev-vdW-DF2": 0.38, "optB88-vdW": 0.52, "HSE06-D3(BJ)": 0.4, "spread": "0.14 eV (34%)"}, "vibrations": "calculated", "log10_prefactor_per_second_at_250_C": 11.3, "notes_on_the_results": {"doubts": ["Another proposed path, which might be lower, came to nothing in DFT."]}}, "other_reactions": [{"equation": "SiMe₃(NMe₂) → SiC₅H₁₅N(H)*, with what it took from the face in brackets", "r²SCAN+rVV10": {"reaction_energy_eV": -1.0}, "notes_on_the_results": {"doubts": ["No barrier was found.", "At 250 °C its product mostly falls back."]}}]}}, "inhibitor_layers": {"Ru(0001)": {"form": "a layer of SiC₅H₁₄N from SiMe₃(NMe₂), held by C–Ru and N–Ru bonds (SiMe₃(NMe₂) → SiC₅H₁₄N* + ½ H₂)", "molecules_in_the_cell": 3, "molecules_per_nm2": 1.9, "height_Å": 5.4, "bonds_to_the_face": {"C–Ru": {"for_each_molecule": 3.0, "mean_Å": 2.33}, "N–Ru": {"for_each_molecule": 1.0, "mean_Å": 2.34}}, "share_of_the_face_hidden_from_above": 0.8, "widest_opening_from_above_Å": 1.8, "widest_opening_with_one_missing_Å": 7.6, "energy_of_adding_the_first_eV": {"r²SCAN+rVV10": -1.65, "rev-vdW-DF2": -1.35, "optB88-vdW": -1.29, "spread": "0.36 eV (22%)"}, "loss_by_heat": {"equation": "C₅H₁₄NSi* → CH₂* + C₄H₁₂NSi*", "doubts": ["Only the scission of one of each molecule's Si–C bonds was searched. Its other bonds may part far sooner.", "Some of these results are doubtful; see the notes after them."], "reaction_energy_eV": {"r²SCAN+rVV10": -0.73, "rev-vdW-DF2": -0.68, "optB88-vdW": -0.59, "spread": "0.14 eV (19%)"}, "vibrations": "calculated and estimated", "log10_rate_of_crossing_its_top_per_molecule_per_second": {"r²SCAN+rVV10": [10.1, 10.6, 11.0], "rev-vdW-DF2": [10.3, 10.8, 11.1], "optB88-vdW": [9.4, 10.1, 10.5], "spread": [0.9, 0.7, 0.6]}, "notes_on_the_results": {"doubts": ["By r²SCAN+rVV10 at 250 °C its product mostly falls back, so its rate of crossing is an upper limit on its decomposing by this path.", "Another proposed path, which might be lower, came to nothing in DFT.", "In C₅H₁₄NSi* → CH₂* + C₄H₁₂NSi* nothing was followed to the gas. Its products were reached by no joined path, and may still lie far above their lowest places. So the molecule may decompose nearly as fast as it crosses that top.", "Its reaction energy is that of a lower form of the product, to which no way was calculated."]}}, "loss_by_H₂": {"equation": "C₅H₁₄NSi* + H₂ → SiMe₃(NMe₂) + H*", "doubts": ["Some of these results are doubtful; see the notes after them."], "reaction_energy_with_the_by_product_in_the_gas_eV": {"r²SCAN+rVV10": 0.61, "rev-vdW-DF2": 0.45, "optB88-vdW": 0.54, "spread": "0.16 eV (26%)"}, "vibrations": "calculated", "log10_rate_per_molecule_per_second": {"r²SCAN+rVV10": [-1.6, 2.5, 4.5], "rev-vdW-DF2": [1.6, 3.6, 3.9], "optB88-vdW": [2.0, 3.4, 3.5], "spread": [3.6, 1.1, 1.0]}, "notes_on_the_results": {"doubts": ["Its path passes through a minimum at -1.14 eV in r²SCAN+rVV10, and its rate includes the wait there, with another state's vibrations standing in for that minimum's.", "This is of H₂'s binding. The face has rearranged under the bound molecule, in that 2 of its Ru–C and 1 of its Ru–H bonds parted. The binding includes that, and no barrier to it was searched for.", "This is of H₂'s binding. The bound molecule has a bond far longer than in the gas (H–H, by 31%), so it's only loosely called whole.", "The layer is crowded, in that its weakest molecule gains 0.4 eV less than a lone one in r²SCAN+rVV10. Any one molecule's loss can relieve that, so a fast loss may only thin the layer."]}}}, "SnO₂": {"form": "a layer of SiC₃H₉ from SiMe₃(NMe₂), held by Si–O bonds, in place of some of the face's H (SiMe₃(NMe₂) + H* → SiC₃H₉* + C₂H₇N)", "molecules_in_the_cell": 3, "molecules_per_nm2": 2.3, "height_Å": 3.5, "bonds_to_the_face": {"Si–O": {"for_each_molecule": 1.0, "mean_Å": 1.66}}, "share_of_the_face_hidden_from_above": 0.76, "widest_opening_from_above_Å": 1.6, "widest_opening_with_one_missing_Å": 6.4, "face's_protons_left_in_the_cell": {"O–H": 9}, "energy_of_adding_the_first_eV": {"r²SCAN+rVV10": -0.8, "rev-vdW-DF2": -0.68, "optB88-vdW": -0.83, "HSE06-D3(BJ)": -0.89, "ωB97M-V": -0.83, "spread": "0.21 eV (26%)"}, "loss_by_heat": {"equation": "C₃H₉OSi* + H* → C₃H₁₀OSi", "reaction_energy_with_the_by_product_in_the_gas_eV": {"r²SCAN+rVV10": 2.5, "rev-vdW-DF2": 2.2, "HSE06-D3(BJ)": 2.55, "ωB97M-V": 2.59}, "vibrations": "calculated", "log10_rate_per_molecule_per_second": {"r²SCAN+rVV10": [-9.8, -4.3, -0.6], "rev-vdW-DF2": [-6.3, -1.5, 1.8], "optB88-vdW": [-9.4, -4.0, -0.4], "HSE06-D3(BJ)": [-10.4, -4.8, -1.0], "ωB97M-V": [-10.9, -5.2, -1.4], "spread": [4.6, 3.7, 3.2]}, "notes_on_the_results": {"doubts": ["Its energy rises all the way to its products, with no transition state."]}}, "notes_on_the_results": {"doubts": ["By r²SCAN+rVV10 this form wouldn't be taken up in 100 s at 100 Pa and then stay for a second, between 100 and 300 °C, so the layer may not form."]}}}, "precursor_on_a_full_layer": {"Ru(0001)": {"note": "These take the layer as given, though r²SCAN+rVV10 doesn't show it to stay at 150 or 250 or 350 °C.", "cell": "1.57 nm², with 163 atoms in the slab and its layer, 2×2 k-points and a cutoff of 510 eV", "not_searched": ["The clean face's reaction Ru(EtCp)₂ → Ru(EtCp)* + EtCp* wasn't searched here."], "whole_molecule": {"held_by": "no bond or hydrogen bond, going by distances", "shortest_distances_Å": {"its H to an inhibitor's H": 2.06}, "height_of_its_Ru_above_the_undisturbed_layer's_highest_heavy_atom_Å": 2.9, "bader_charge_of_the_bound_molecule_e": -0.01, "binding_energy_eV": {"r²SCAN+rVV10": -0.63, "rev-vdW-DF2": -0.56, "optB88-vdW": -0.82, "spread": "0.26 eV (41%)"}, "vibrations": "estimated", "desorption": {"log10_rate_constant_per_second": {"r²SCAN+rVV10": [12.0, "at once", "at once"], "rev-vdW-DF2": [12.8, "at once", "at once"], "optB88-vdW": [9.8, 11.4, 12.5], "spread": [3.0, null, null]}}}, "fastest_reaction_by_r²SCAN+rVV10_at_250_C": {"equation": "Ru(EtCp)₂ → C₁₄H₁₇Ru* + H*, by C–H scission", "doubts": ["Some of these results are doubtful; see the notes after them."], "sort": "scission of one of its C–H bonds", "lengths_at_its_top_Å": {"C–H, parting": 1.51}, "reaction_energy_eV": {"r²SCAN+rVV10": -0.47, "rev-vdW-DF2": -0.14, "optB88-vdW": -0.47, "spread": "0.33 eV (70%)"}, "vibrations": "estimated", "log10_prefactor_per_second_at_250_C": 12.6, "notes_on_the_results": {"doubts": ["By r²SCAN+rVV10 at 250 °C its H could return within a second, so its rate holds only if that H is carried off.", "The search moved inhibitors by up to 2.6 Å across the face, and the energies include that. No barrier to those moves was calculated, so the layer may block more than this shows."]}}}, "SnO₂": {"note": "These take the layer as given, though r²SCAN+rVV10 doesn't show it to stay at 150 or 250 or 350 °C.", "cell": "1.29 nm², with 216 atoms in the slab and its layer, 1×1 k-points and a cutoff of 540 eV", "whole_molecule": {"held_by": "no bond or hydrogen bond, going by distances", "shortest_distances_Å": {"its Ru to an inhibitor's H": 3.19}, "height_of_its_Ru_above_the_undisturbed_layer's_highest_heavy_atom_Å": 3.3, "bader_charge_of_the_bound_molecule_e": 0.04, "binding_energy_eV": {"r²SCAN+rVV10": -0.51, "rev-vdW-DF2": -0.47, "optB88-vdW": -0.69, "HSE06-D3(BJ)": -0.57, "spread": "0.22 eV (43%)"}, "vibrations": "estimated", "desorption": {"log10_rate_constant_per_second": {"r²SCAN+rVV10": ["at once", "at once", "at once"], "rev-vdW-DF2": ["at once", "at once", "at once"], "optB88-vdW": [11.4, 12.7, "at once"], "HSE06-D3(BJ)": [12.8, "at once", "at once"]}}}}}, "precursor_on_a_layer_with_one_molecule_missing": {"Ru(0001)": {"note": "These take the layer as given, though r²SCAN+rVV10 doesn't show it to stay at 150 or 250 or 350 °C.", "cell": "1.57 nm², with 142 atoms in the slab and its layer, 2×2 k-points and a cutoff of 510 eV", "not_searched": ["No further reaction was searched, since in the learned potential the precursor reacts freely with the face itself."], "whole_molecule": {"held_by": "bonding of its Ru to the face's Ru, bonding of its H to the face's Ru and bonding of its C to the face's Ru", "shortest_distances_Å": {"its H to the face's Ru": 1.79}, "height_of_its_Ru_above_the_undisturbed_layer's_highest_heavy_atom_Å": -2.6, "bader_charge_of_the_bound_molecule_e": -0.33, "binding_energy_eV": {"r²SCAN+rVV10": -0.91, "rev-vdW-DF2": -0.58, "optB88-vdW": -0.83, "spread": "0.33 eV (36%)"}, "vibrations": "estimated", "desorption": {"log10_prefactor_per_second_at_250_C": 18.0, "log10_rate_constant_per_second": {"r²SCAN+rVV10": [6.7, 8.9, 10.3], "rev-vdW-DF2": [10.6, 12.0, 13.0], "optB88-vdW": [7.6, 9.6, 10.9], "spread": [3.9, 3.1, 2.7]}}}, "fastest_reaction_by_r²SCAN+rVV10_at_250_C": {"equation": "Ru(EtCp)₂ → C₁₄H₁₇Ru* + H*, by C–H scission", "doubts": ["Some of these results are doubtful; see the notes after them."], "sort": "scission of one of its C–H bonds", "lengths_at_its_top_Å": {"C–H, parting": 1.4}, "reaction_energy_eV": {"r²SCAN+rVV10": -1.36, "rev-vdW-DF2": -0.99, "optB88-vdW": -1.31, "spread": "0.37 eV (27%)"}, "vibrations": "estimated", "notes_on_the_results": {"doubts": ["By r²SCAN+rVV10 at 250 °C its H could return within a second, so its rate holds only if that H is carried off.", "Its saddle wasn't followed down to the reactants and the products."]}}}, "SnO₂": {"note": "These take the layer as given, though r²SCAN+rVV10 doesn't show it to stay at 150 or 250 or 350 °C.", "cell": "1.29 nm², with 204 atoms in the slab and its layer, 1×1 k-points and a cutoff of 540 eV", "whole_molecule": {"held_by": "no bond or hydrogen bond, going by distances", "shortest_distances_Å": {"its H to the face's O": 2.45}, "height_of_its_Ru_above_the_undisturbed_layer's_highest_heavy_atom_Å": 1.2, "bader_charge_of_the_bound_molecule_e": 0.1, "binding_energy_eV": {"r²SCAN+rVV10": -0.99, "rev-vdW-DF2": -0.91, "optB88-vdW": -1.31, "HSE06-D3(BJ)": -1.01, "spread": "0.40 eV (40%)"}, "vibrations": "estimated", "desorption": {"log10_prefactor_per_second_at_250_C": 18.2, "log10_rate_constant_per_second": {"r²SCAN+rVV10": [7.8, 9.8, 11.2], "rev-vdW-DF2": [8.7, 10.5, 11.8], "optB88-vdW": [3.9, 6.7, 8.5], "HSE06-D3(BJ)": [7.5, 9.6, 10.9], "spread": [4.8, 3.8, 3.3]}}}}}, "comparison": {"about": "These are calculated steps on ideal slabs, and no forecast of whether or where a film grows, even where the methods agree. A rule that we built on such steps called 22 of 50 published cases of selective deposition rightly (44%), where always saying “no selectivity” gets 25. What follows comes from the same states as the rates above. The precursor's uptake is how often an empty site gains it for at least a second. Where the bound molecule stays that long, every collision is assumed to count, less any that a calculated saddle before that state turns back. Otherwise it's the collisions times the chance of its likeliest reaction that leaves its central atom there. It has a range where a product can fall back or carry that atom off, or where the whole molecule, if it ignored its neighbours, would fill most sites but leaves within a second, as the further step that uses that state up takes a second or no time. Where r²SCAN+rVV10 has a by-product leave within that second, its calculated exit is the further step, and gives no range. By our own criterion the inhibitor stays where a lone molecule takes the layer's form within 100 s at 100 Pa, and then can't return to the gas within a second. A form that loses an H to a metal, or an acidic one to a bare metallic nitride's N or a metal's adsorbed O (whose hop to the metal is assumed), stays instead unless it's over 0.2 eV uphill in free energy, with that H adsorbed or gone as H₂ at 0.1 Pa, and always where we lack the H's energy. The layer is then taken to be complete, unless heat removes one of its molecules, or takes one over the top of a scission on a metal (other than a β hydrogen's), within a second, which may only thin it, and the precursor then has no rate. Nor has it where a form that wouldn't last crosses such a top, or loses one of two fragments other than H, sooner than it returns to the gas. Otherwise, where no form stays the surface is taken to be clean, though a few molecules may still break there, and where only another form does, whose layer wasn't calculated, the precursor has no rate. A layer is full by our own cut-off on what a further molecule gains, and a missing molecule's site is as it was before the inhibitor came. Further bonds, cross-links and reactions of a molecule's leftover ligands are left out, and only a few sorts of loss were searched. A form that has given off a by-product is assumed not to return, though on a hydroxylated oxide it might, by taking a neighbouring OH's proton.", "the_inhibitor's_fate": {"Ru(0001)": {"note": "These leave out a possible way of decomposing, which wasn't searched.", "r²SCAN+rVV10": ["thins or decomposes", "thins or decomposes", "thins or decomposes"], "rev-vdW-DF2": ["thins or decomposes", "thins or decomposes", "thins or decomposes"], "optB88-vdW": ["thins or decomposes", "thins or decomposes", "thins or decomposes"]}, "SnO₂": {"r²SCAN+rVV10": ["reacts too slowly to stay", "reacts too slowly to stay", "reacts too slowly to stay"], "rev-vdW-DF2": ["reacts too slowly to stay", "reacts too slowly to stay", "reacts too slowly to stay"], "optB88-vdW": ["stays", "stays", "stays"], "HSE06-D3(BJ)": ["reacts too slowly to stay", "stays", "stays"]}}, "log10_of_the_precursor's_uptake_on_Ru(0001)_over_that_on_SnO₂": {"without the inhibitor": {"rev-vdW-DF2": [18.3, 15.6, 13.7], "optB88-vdW": [13.5, 11.7, 10.4]}}, "at_250_C": {"the inhibitor": "By r²SCAN+rVV10, on Ru(0001) the inhibitor thins or decomposes, and on SnO₂ it reacts too slowly to stay. On Ru(0001) heat breaks up a better-held molecule of the layer in very roughly 10^-11 s (C₅H₁₄NSi* → CH₂* + C₄H₁₂NSi*, -0.7 eV), though its fragments may rejoin. What that leaves can differ from the calculated gap. On Ru(0001) H₂ removes a better-held molecule of the layer in about 10^-3 s (C₅H₁₄NSi* + H₂ → SiMe₃(NMe₂) + H*, +0.6 eV), which may only thin it, as it's crowded. What that leaves can differ from the calculated gap. On SnO₂ the inhibitor would react in about 10^2.2 s, so a longer dose or a slightly lower barrier would leave some of it. By optB88-vdW and HSE06-D3(BJ), on SnO₂ it stays.", "without the inhibitor": "By r²SCAN+rVV10, on Ru(0001) the precursor binds by 3.2 eV and stays, and is assumed to be taken up at every collision, which is an upper limit, as any barrier on its way in is left out. On Ru(0001) its bound state already has a bond far longer than in the gas, and so is partly reacted. On SnO₂ the precursor is taken up by reacting (O–H* + Ru(EtCp)₂ → O–Ru(EtCp)* + EtCpH), at under 10^-10 s⁻¹. Its calculated uptake is at least tenfold faster on Ru(0001) by all 3 methods."}}, "run_times": {"about": "Measured hours of all the calculations that this pair draws on, most of which other records share. A card is a GPU.", "programs": ["dft", "dft", "PET-MAD-S 1.6.0", "simple-dftd3 1.7"], "r²SCAN+rVV10": {"core_hours": 2625.1, "card_hours": 0.26}, "rev-vdW-DF2": {"core_hours": 198.8}, "optB88-vdW": {"core_hours": 186.19}, "HSE06-D3(BJ)": {"core_hours": 116.98, "card_hours": 0.01}, "ωB97M-V": {"core_hours": 75.17, "card_hours": 0.01}, "searches, and other runs": {"core_hours": 807.7, "card_hours": 0.24}}}